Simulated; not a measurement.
{"formula": "WSi2", "space_group": "I4/mmm", "property": "surface energy and work function", "of": {"face": "(0 0 1)", "termination": "Si, with W at 1.29 Å beneath it as cut"}, "method": {"name": "r²SCAN on a slab", "program": "dft", "known_error": "In our r²SCAN tests, work functions were 0.2 eV too low on average and up to 0.7 (37 faces of 16 crystals), and five elements' mean surface energies within 21% of measurement; compounds' are untested."}, "notes": ["The surface stress is rough: in our test on one face of a metal, it went from 0.8 to 1.9 N/m with the mesh and the thickness.", "The cut breaks 38.8 Si–Si (2.63 Å) and 19.4 W–Si (2.61 Å) bonds per nm², for the two new faces together.", "The slab is bare and stoichiometric. A learned potential (PET-OMat) chose its cut and starting positions, from which r²SCAN relaxed it. A reconstruction may have been missed, and no other thickness was tried.", "The values leave out spin–orbit coupling."], "caution": "The crystal's structure or ground state is in some doubt; see the notes after the results.", "structure": {"cell": {"a": 3.212, "c": 7.803}, "sites": [["W", "2a", 0, 0, 0], ["Si", "4e", 0, 0, 0.3349]], "relaxed_in": "r²SCAN", "starting_structure": "a measured one from the Crystallography Open Database", "slab": {"atoms": 12, "thickness_A": 15.6, "surface_cell": {"a": 3.21, "b": 3.21, "gamma": 90.0}}}, "values": {"surface_energy_J_per_m2": 2.68, "work_function_eV": 4.6, "tensile_surface_stress_averaged_over_directions_N_per_m": 0.7, "outer_atoms_move_out_from_slab_middle_A": {"Si": -0.07}}, "measured": ["Measured on WSi2 (I4/mmm): work function 4.7 eV (approximate mid-value of reported values).", "Measured on WSi2 (I4/mmm): work function 4.62 eV."], "ground_state": {"method": "r²SCAN", "program": "dft", "energy_above_hull_meV_per_atom": 0, "magnetic_order": "none"}, "notes_on_the_results": {"notes": ["The remaining notes are on the crystal's structure and ground state.", "Learned potentials relaxed some other structures of this formula and put them higher, and DFT didn't calculate them, so one may still be lower."]}, "run_times": {"this_property": ["The learned potential PET-OMat, screening and relaxations of candidate slabs, 3 runs (at most 112 atoms): from 15 s (1 face) to 67 s (12 faces) on 16 vCPUs, summing to 1.7 min.", "r²SCAN relaxation in a fixed cell, 3 runs (cell with vacuum): from 18 s (12 atoms, 144 k-points, 4 steps) to 1.7 min (21 atoms, 64 k-points, 5 steps) on 16 vCPUs, summing to 2.3 min.", "r²SCAN single point, 2 runs (cell with vacuum): 8 s (15 atoms, 289 k-points) and 14 s (21 atoms, 144 k-points) on 16 vCPUs (AMD EPYC).", "r²SCAN single point, 4 runs: from 4 s (3 atoms, 17×17×17 k-mesh) to 14 s (12 atoms, 289 k-points, cell with vacuum) on 4 vCPUs (AMD EPYC), summing to 43 s.", "Together these used 73 vCPU-minutes.", "These runs were for 3 cuts of its faces together."]}}